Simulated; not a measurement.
{"material": "amorphous SiO₂/largely crystalline HfO₂ with an oxide layer of 75% Sc and 25% Ta", "family": "dipole layers between amorphous silica and largely crystalline hafnia", "design": {"dopant": "Ta", "codopant": "Sc", "share": 75}, "added_cations_1e14_per_cm2": {"Sc": 5.44, "Ta": 1.81}, "method": "Learned potentials made this structure. NEP89 quenched the two films, and PET-MAD relaxed them, and then, with every mass set to 25 u, melted the middle of the stack at 5000 K, held it at 3200 K for 4.5 ps, cooled it to 1400 K in 9 ps and then to 100 K, and relaxed it. r²SCAN at 500 eV (PAW, Γ point, dipole correction) then relaxed it for up to 12 steps, towards 0.12 eV/Å. Atoms tagged 0 stayed where the potentials put them, and those tagged 2 moved as one body. The undoped stacks' and crystalline oxides' values were calculated beforehand in the DFT code, with the same PAW files. A threshold shift is the vacuum step of a blank, which is the same stack with a layer of HfO₂, less this stack's.", "check_against_measurements": "This method missed its check: for six elements, differences between mean shifts were 0.32 V off, where 0.25 was allowed and predicting no change gives 0.44. That supports a large change's direction, and not its size. The other quantities are unchecked. Measured with Sc alone, in other stacks: −0.05 V for a whole film of its oxide, with fixed charge taken out (Adachi et al., ECS Transactions 11(4), 157, 2007).", "limits": "There is no silicon channel, gate metal or fixed charge, and the layer was put at the interface by hand. The potentials have no explicit long-range electrostatics. PET-MAD's energies favour large dipoles more than r²SCAN's do, so it probably exaggerates differences between layers. The slab's free faces can set its gap. The melt's height is fixed by an assumed volume for each oxide, which the added thickness mostly repeats.", "note": "This is one small glass. Its step scatters from glass to glass by 0.6 to 1.2 V, depending on the layer, so only the mean of many is a prediction. A state's shares are as the DFT code divides it among the atoms, and another division would give other shares.", "zero_of_the_shifts": "The blank only adds HfO₂ to HfO₂, which should shift nothing, yet its vacuum step lies 0.26 ± 0.05 V from that of the stack with no layer, for an unknown cause. So the zero of these shifts is unsure by about that much, and those from the blank were mostly more negative than the measured ones. This layer's mean shift is negative from the blank and positive from the stack with no layer, so the calculation doesn't show which way it moves a threshold.", "threshold_shift_of_all_cells_V": {"mean": -0.131, "standard_error": 0.081, "cells": 126, "mean_from_the_stack_with_no_layer": 0.129}, "r2SCAN": {"vacuum_step_hafnia_less_silica_eV": -0.511, "slab_gap_eV": 4.048, "highest_filled_state_shares": {"O": 0.94, "Si": 0.0, "Hf": 0.05, "Sc": 0.01, "Ta": 0.0}, "lowest_empty_state_shares": {"O": 0.45, "Si": 0.03, "Hf": 0.17, "Sc": 0.17, "Ta": 0.17}, "threshold_shift_V": -1.097, "largest_force_left_eV_per_angstrom": 0.064, "dopants": {"Sc": {"effective_coordination_number": 4.84, "oxygen_bond_angstrom": 2.069, "share_of_its_oxygens_on_Si": 0.38, "share_of_its_oxygens_on_Hf": 0.62}, "Ta": {"effective_coordination_number": 4.39, "oxygen_bond_angstrom": 1.913, "share_of_its_oxygens_on_Si": 0.11, "share_of_its_oxygens_on_Hf": 0.56}}, "Si_O_Si_bridges": 44, "oxygens_on_one_Si": 9, "O_O_bonds": 0}, "structure_from_the_learned_potentials": {"cell_angstrom": [10.5, 10.5, 29.0], "elements": "O O O Si O Si O Si O O O Si Si O Si O Si O O Si O O O Si Si O O O Si Si O Si O Si O Si O Si O Si O O Si O Si O O O O Si O O O O O O O O O O Si O Si O Si O O O O O Si O Hf Hf O Hf O O O O O O Hf O Hf Hf O Hf O Hf O O O O O Hf Hf Hf O O Hf O Hf O O O O Hf Hf O O O Hf O O O Hf O O Hf O O O Hf O O O O O O Hf O Hf O O O Hf O O Hf O O Hf O Sc Sc O O O O Sc O O Ta O Sc O O O O Sc O O Ta O Sc", "tags": "1110100110100011111010010000001110010101011001001011010100111100100011102221121221221211112211121112121211212121221211222122212121112122121212211111111111111111111111", "positions_angstrom": [[2.368, 4.433, 12.303], [4.547, 4.668, 11.153], [4.601, 0.839, 9.961], [3.048, 6.274, 8.512], [5.989, 6.367, 10.162], [3.704, 4.766, 6.046], [3.866, 1.414, 7.557], [5.341, 1.394, 11.316], [0.967, 8.202, 12.672], [5.513, 8.206, 5.432], [6.862, 4.958, 12.193], [8.765, 9.824, 6.364], [5.03, 0.634, 8.374], [2.208, 0.648, 5.608], [2.074, 9.235, 11.962], [4.393, 2.052, 12.519], [5.658, 7.465, 9.033], [8.014, 9.45, 11.276], [8.499, 1.365, 9.887], [8.962, 6.721, 6.556], [4.782, 5.988, 13.179], [8.94, 5.704, 7.835], [10.147, 10.12, 5.52], [0.672, 7.757, 14.225], [7.987, 1.631, 8.351], [7.657, 6.452, 5.585], [0.04, 3.918, 8.992], [5.44, 9.821, 7.482], [5.764, 9.775, 5.875], [8.961, 4.293, 8.632], [1.898, 0.209, 12.616], [6.458, 9.088, 11.359], [1.131, 1.328, 9.106], [3.611, 1.467, 5.956], [2.461, 5.691, 5.443], [5.701, 6.039, 11.746], [8.666, 0.412, 7.554], [10.071, 2.258, 12.431], [1.766, 6.825, 7.69], [1.014, 10.199, 9.214], [6.324, 6.992, 7.629], [8.1, 4.308, 9.992], [2.943, 4.612, 10.784], [6.371, 1.542, 8.424], [6.106, 6.777, 6.024], [9.574, 0.739, 12.165], [8.414, 3.063, 7.702], [5.112, 5.533, 5.62], [1.987, 9.419, 10.292], [1.471, 6.856, 6.081], [6.02, 8.862, 9.804], [10.068, 9.821, 9.832], [4.819, 0.511, 5.28], [2.53, 5.947, 10.006], [8.879, 8.308, 6.96], [6.49, 2.511, 11.158], [3.632, 4.993, 7.667], [3.628, 3.132, 5.634], [3.559, 8.836, 12.518], [0.47, 2.713, 11.202], [9.037, 0.092, 10.787], [6.169, 7.744, 12.268], [1.202, 9.896, 6.026], [1.726, 8.403, 5.547], [7.564, 3.723, 11.402], [1.096, 9.805, 7.631], [4.09, 7.516, 8.71], [7.354, 10.024, 5.548], [8.738, 3.244, 12.395], [2.527, 3.381, 9.833], [1.007, 2.811, 9.718], [10.402, 6.494, 5.814], [4.09, 9.389, 23.286], [9.346, 9.384, 23.298], [5.236, 0.636, 23.72], [3.003, 9.232, 19.54], [9.646, 2.667, 18.28], [0.31, 2.384, 21.902], [4.272, 9.542, 17.726], [5.562, 5.888, 21.901], [5.232, 4.139, 23.716], [6.879, 9.298, 17.886], [4.085, 5.885, 23.286], [8.092, 2.384, 21.715], [5.581, 0.548, 18.301], [1.427, 0.636, 22.184], [7.359, 4.114, 20.021], [0.128, 7.696, 18.435], [4.394, 3.938, 19.975], [7.981, 6.031, 19.531], [0.313, 9.386, 21.903], [8.087, 5.888, 21.715], [4.252, 0.498, 19.83], [7.281, 1.763, 17.771], [1.736, 4.2, 20.002], [1.422, 7.635, 22.18], [2.461, 5.909, 16.014], [3.242, 2.302, 19.62], [9.324, 7.773, 19.924], [2.796, 0.641, 23.659], [0.397, 0.696, 18.484], [10.489, 7.63, 23.714], [3.356, 5.495, 19.589], [5.232, 7.636, 23.717], [6.844, 7.766, 20.098], [8.118, 0.18, 15.675], [8.05, 0.636, 23.677], [5.544, 7.618, 17.59], [4.087, 2.385, 23.288], [9.407, 0.629, 19.866], [2.835, 5.882, 21.697], [8.725, 3.332, 15.504], [1.423, 4.134, 22.181], [2.841, 9.397, 21.698], [2.895, 1.058, 15.378], [5.567, 9.389, 21.907], [8.141, 2.302, 19.606], [3.113, 4.782, 17.688], [2.792, 4.137, 23.654], [9.344, 2.382, 23.298], [0.307, 5.883, 21.898], [1.731, 0.569, 20.064], [8.047, 7.636, 23.672], [6.678, 4.136, 22.197], [10.489, 4.133, 23.716], [6.842, 0.643, 20.009], [2.84, 2.384, 21.698], [4.382, 2.06, 17.774], [2.793, 7.638, 23.649], [1.795, 2.282, 18.158], [8.164, 9.374, 19.604], [6.604, 6.098, 18.06], [9.341, 5.882, 23.297], [0.021, 1.093, 16.491], [8.046, 4.135, 23.671], [8.096, 9.394, 21.716], [4.045, 4.052, 13.199], [10.493, 0.633, 23.718], [1.613, 7.746, 20.015], [6.682, 0.637, 22.201], [6.752, 8.007, 15.554], [5.566, 2.386, 21.908], [6.677, 7.637, 22.198], [4.12, 7.397, 19.114], [3.611, 0.306, 13.52], [2.896, 2.748, 16.472], [4.457, 9.581, 14.893], [0.324, 2.61, 13.779], [5.787, 10.459, 12.021], [1.626, 9.465, 17.994], [0.69, 4.29, 18.22], [9.534, 9.546, 17.909], [3.5, 4.213, 15.051], [8.41, 8.744, 16.11], [9.736, 8.389, 14.756], [5.042, 7.871, 14.241], [4.247, 7.008, 16.059], [1.895, 8.155, 15.252], [1.134, 4.077, 16.181], [1.304, 6.424, 17.491], [2.906, 9.699, 16.186], [0.751, 6.116, 14.459], [9.002, 7.309, 17.134], [8.794, 1.771, 16.463], [9.798, 5.516, 18.87], [10.352, 4.214, 14.715]]}, "structure_after_r2SCAN": {"cell_angstrom": [10.5, 10.5, 29.0], "elements": "O O O Si O Si O Si O O O Si Si O Si O Si O O Si O O O Si Si O O O Si Si O Si O Si O Si O Si O Si O O Si O Si O O O O Si O O O O O O O O O O Si O Si O Si O O O O O Si O Hf Hf O Hf O O O O O O Hf O Hf Hf O Hf O Hf O O O O O Hf Hf Hf O O Hf O Hf O O O O Hf Hf O O O Hf O O O Hf O O Hf O O O Hf O O O O O O Hf O Hf O O O Hf O O Hf O O Hf O Sc Sc O O O O Sc O O Ta O Sc O O O O Sc O O Ta O Sc", "tags": "1110100110100011111010010000001110010101011001001011010100111100100011102221121221221211112211121112121211212121221211222122212121112122121212211111111111111111111111", "positions_angstrom": [[2.313, 4.381, 12.172], [4.554, 4.556, 11.114], [4.614, 0.832, 9.964], [3.048, 6.274, 8.512], [5.94, 6.287, 10.126], [3.704, 4.766, 6.046], [3.866, 1.414, 7.557], [5.319, 1.344, 11.357], [0.815, 8.067, 12.353], [5.513, 8.206, 5.432], [6.874, 4.947, 12.174], [8.765, 9.824, 6.364], [5.03, 0.634, 8.374], [2.208, 0.648, 5.608], [2.005, 9.079, 11.804], [4.316, 1.996, 12.515], [5.651, 7.429, 9.034], [7.976, 9.435, 11.271], [8.493, 1.356, 9.886], [8.962, 6.721, 6.556], [4.711, 5.883, 13.125], [8.94, 5.704, 7.835], [10.147, 10.12, 5.52], [0.256, 7.65, 13.836], [7.987, 1.631, 8.351], [7.657, 6.452, 5.585], [0.04, 3.918, 8.992], [5.44, 9.821, 7.482], [5.764, 9.775, 5.875], [8.961, 4.293, 8.632], [1.784, 0.05, 12.449], [6.426, 9.033, 11.357], [1.106, 1.314, 9.038], [3.611, 1.467, 5.956], [2.461, 5.691, 5.443], [5.672, 5.978, 11.721], [8.666, 0.412, 7.554], [10.097, 2.226, 12.396], [1.766, 6.825, 7.69], [1.004, 10.191, 9.195], [6.324, 6.992, 7.629], [8.057, 4.27, 9.964], [2.969, 4.545, 10.698], [6.371, 1.542, 8.424], [6.106, 6.777, 6.024], [9.49, 0.748, 12.188], [8.414, 3.063, 7.702], [5.112, 5.533, 5.62], [2.022, 9.341, 10.152], [1.471, 6.856, 6.081], [6.032, 8.819, 9.79], [10.082, 9.827, 9.88], [4.819, 0.511, 5.28], [2.557, 5.92, 9.996], [8.879, 8.308, 6.96], [6.516, 2.435, 11.269], [3.632, 4.993, 7.667], [3.628, 3.132, 5.634], [3.435, 8.617, 12.427], [0.527, 2.597, 11.17], [9.006, 0.079, 10.8], [6.086, 7.672, 12.208], [1.202, 9.896, 6.026], [1.726, 8.403, 5.547], [7.552, 3.7, 11.39], [1.096, 9.805, 7.631], [4.09, 7.516, 8.71], [7.354, 10.024, 5.548], [8.824, 3.323, 12.328], [2.53, 3.343, 9.725], [1.009, 2.783, 9.673], [10.402, 6.494, 5.814], [3.324, 9.284, 22.953], [8.58, 9.279, 22.965], [4.47, 0.53, 23.387], [2.227, 9.202, 19.261], [8.891, 2.559, 17.939], [-0.456, 2.278, 21.568], [3.478, 9.456, 17.539], [4.796, 5.782, 21.568], [4.466, 4.033, 23.382], [6.036, 9.259, 17.676], [3.32, 5.78, 22.952], [7.326, 2.279, 21.382], [4.803, 0.477, 18.027], [0.661, 0.53, 21.85], [6.626, 3.995, 19.658], [-0.547, 7.524, 18.063], [3.528, 3.984, 19.692], [7.274, 5.902, 19.215], [-0.453, 9.28, 21.57], [7.322, 5.782, 21.381], [3.493, 0.48, 19.569], [6.56, 1.626, 17.402], [0.894, 4.072, 19.663], [0.656, 7.529, 21.846], [1.92, 5.814, 15.822], [2.514, 2.325, 19.3], [8.571, 7.668, 19.487], [2.03, 0.535, 23.326], [-0.327, 0.56, 18.132], [9.723, 7.525, 23.38], [2.408, 5.522, 19.199], [4.466, 7.531, 23.384], [6.078, 7.628, 19.726], [7.516, 0.079, 15.213], [7.284, 0.531, 23.344], [4.88, 7.546, 17.53], [3.321, 2.28, 22.955], [8.656, 0.494, 19.477], [2.069, 5.777, 21.364], [8.097, 3.168, 15.073], [0.658, 4.028, 21.848], [2.075, 9.291, 21.365], [2.399, 0.963, 15.139], [4.801, 9.283, 21.573], [7.386, 2.176, 19.261], [2.583, 4.564, 17.34], [2.027, 4.032, 23.321], [8.578, 2.276, 22.965], [-0.459, 5.778, 21.565], [0.954, 0.426, 19.725], [7.281, 7.531, 23.338], [5.912, 4.031, 21.864], [9.723, 4.027, 23.383], [6.095, 0.57, 19.693], [2.074, 2.278, 21.364], [3.654, 2.009, 17.491], [2.027, 7.532, 23.316], [1.045, 2.17, 17.822], [7.404, 9.278, 19.243], [6.125, 6.079, 17.62], [8.576, 5.777, 22.964], [-0.679, 0.99, 16.159], [7.28, 4.03, 23.338], [7.33, 9.288, 21.382], [3.908, 4.005, 13.179], [9.728, 0.528, 23.385], [0.892, 7.646, 19.721], [5.916, 0.532, 21.868], [6.442, 7.939, 15.15], [4.8, 2.281, 21.574], [5.911, 7.532, 21.865], [3.419, 7.302, 18.918], [3.389, 0.297, 13.481], [2.191, 2.702, 16.172], [4.007, 9.499, 14.856], [0.251, 2.638, 13.775], [5.712, 10.379, 12.024], [0.858, 9.345, 17.654], [-0.133, 4.082, 17.904], [8.726, 9.385, 17.487], [2.949, 4.178, 14.832], [8.085, 8.667, 15.552], [9.327, 8.447, 14.093], [4.642, 7.813, 14.085], [3.725, 6.936, 15.878], [1.349, 8.0, 15.018], [0.446, 4.152, 15.955], [0.978, 6.295, 17.529], [2.275, 9.597, 15.929], [0.212, 6.026, 14.072], [8.934, 7.184, 16.339], [8.083, 1.651, 16.095], [9.064, 5.487, 18.409], [9.747, 4.204, 14.391]]}, "run_times": ["melt and quench of 2 cells with the learned potential PET-MAD, 64 runs (166 atoms): 2,144 to 5,477 s each on 4 vCPUs (AMD EPYC, Intel Xeon).", "r²SCAN relaxation, 127 runs (166 atoms): 121 to 1,001 s each on 16 vCPUs (AMD EPYC, Intel Xeon).", "HSE06 single point, 4 runs (166 atoms): 422 to 528 s each on 16 vCPUs (AMD EPYC)."]}